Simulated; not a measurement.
{"formula": "NaAu3Ge", "space_group": "Pa-3", "property": "orbital make-up of the electronic states", "method": {"name": "r²SCAN, with Löwdin's projections of the states", "program": "our DFT code", "known_error": "In our tests on 61 crystals, our DFT code and VASP agreed within 0.05 eV on a centre and 1 point on a share nine times in ten, but another choice of orbitals often changes a share by 10 to 60% of itself, and typically moves a centre by 0.1 eV, or by 0.3 for an early metal's d and 0.7 for a metal's p."}, "notes": ["Our DFT code projects the states on free atoms' orbitals, made orthogonal by Löwdin's method, and our own script averages over energy, so counts and shares are approximate.", "A shell's centre is the mean energy of the middle 80% of its filled states, over all its element's atoms, and its marks are the means around their 10% and 90% points. Its count includes its share of the bonds, so a formally empty shell has one too.", "Energies are from the Fermi level, and states are counted down to −12 eV, or −17 for Ge 4s and Ge 4p. A shell may have gaps between its marks, so its centre is a mean and needn't be a level. Weight in a distant band can pull a mark far out, and the centre too.", "Densities of states are of both spins, and are converged to about 5%, except beside narrow peaks and in dips. Those at the Fermi level are averaged over about 0.1 eV, so beside a steep edge they take in its tail.", "The rest of the states lies in shells that aren't named, such as most elements' outer s, or in no orbital, as between the atoms. Most metals' empty p shells aren't projected on, so their neighbours' counts and shares take in part of that weight.", "These states are calculated without spin–orbit coupling, which would split Au 5d."], "caution": "The crystal's structure or ground state is in some doubt; see the notes after the results.", "values": {"filled_shells": {"Au 5d": {"electrons_per_atom": 9.7, "centre_eV": -4.51, "lower_mark_eV": -6.0, "upper_mark_eV": -2.9}, "Ge 4s": {"electrons_per_atom": 1.6, "centre_eV": -8.95, "lower_mark_eV": -10.9, "upper_mark_eV": -2.4}, "Ge 4p": {"electrons_per_atom": 3.2, "centre_eV": -3.73, "lower_mark_eV": -6.8, "upper_mark_eV": -0.7}}, "states_at_the_fermi_level_per_eV_per_atom": 0.11, "mean_states_per_eV_per_atom_in_ranges_from_the_fermi_level": {"−1.5 to 0 eV": 0.31, "−0.3 to 0 eV": 0.2, "0 to 0.3 eV": 0.15, "0 to 1.5 eV": 0.25}, "shares_at_the_fermi_level_percent": {"Ge 4p": 39, "Au 5d": 17, "Ge 4s": 7, "the rest": 37}, "states_at_the_fermi_level_per_eV_per_atom_of_its_element": {"Au 5d": 0.03, "Ge 4s": 0.036, "Ge 4p": 0.21}}, "structure": {"cell": {"a": 9.09}, "sites": [["Na", "8c", 0.0988, 0.0988, 0.0988], ["Au", "24d", 0.092, 0.7319, 0.1358], ["Ge", "8c", 0.3847, 0.3847, 0.3847]], "relaxed_in": "r²SCAN", "starting_structure": "a measured one from the Crystallography Open Database"}, "ground_state": {"method": "r²SCAN", "program": "our DFT code", "energy_above_hull_meV_per_atom": 0, "magnetic_order": "none"}, "notes_on_the_results": {"notes": ["Within 1.5 eV of the Fermi level the density of states, per eV and atom and averaged over about 0.1 eV, is highest (0.52) at −1.20 eV. It stays above half of that from −1.83 to −0.63 eV, which reaches beyond those 1.5 eV. Within 1.5 eV of the Fermi level it is lowest (0.073) at +0.05 eV.", "The remaining notes are on the crystal's structure and ground state.", "The ground state's bands, in r²SCAN, touch or overlap only slightly, and that functional can close a real gap."]}, "run_times": {"this_property": ["Our DFT code, r²SCAN single point with density of states (40 atoms, 4×4×4 k-mesh, 8×8×8 k-mesh for the density of states): 3.0 min on 16 vCPUs (Intel Xeon)."]}}